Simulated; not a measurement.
{"formula": "Sr2Rh3CuSn4", "space_group": "P-4m2", "property": "electric field gradients and quadrupole couplings", "method": {"name": "r²SCAN", "program": "dft", "known_error": "In our tests on 74 crystals, 83 quadrupole couplings of various elements lay typically 10% from the measured ones, and within 25% four times in five, though small ones can be far off."}, "notes": ["The gradients are for atoms at rest. Vzz is the tensor's principal value of largest size. A coupling is the size of eQVzz/h, for the isotope's tabulated quadrupole moment Q (Stone, IAEA, INDC(NDS)-0833, 2021). A site's number counts its element's sites in the structure's order.", "Spin–orbit coupling is left out, which can move the gradients at and beside Sn. In our tests it moved some heavy elements' by next to nothing, and Bi's in Bi₂Se₃ by over half."], "caution": "Some of these results are doubtful; see the notes after them.", "structure": {"cell": {"a": 4.615, "c": 10.478}, "sites": [["Sr", "2g", 0, 0.5, 0.2427], ["Rh", "1a", 0, 0, 0], ["Rh", "2g", 0, 0.5, 0.6277], ["Cu", "1b", 0.5, 0.5, 0], ["Sn", "1c", 0.5, 0.5, 0.5], ["Sn", "1d", 0, 0, 0.5], ["Sn", "2g", 0, 0.5, 0.8786]], "relaxed_in": "r²SCAN", "starting_structure": "a calculated one from the Alexandria database"}, "values": {"sites": {"Sr": {"Vzz_1e21_V_per_m2": 1.96, "asymmetry": 0.51, "isotope": "87Sr", "quadrupole_coupling_size_MHz": 14.4, "highest_NQR_line_MHz": 2.36}, "Rh1": {"Vzz_1e21_V_per_m2": 3.75, "asymmetry": 0.0}, "Rh2": {"Vzz_1e21_V_per_m2": -1.29, "asymmetry": 0.37}, "Cu": {"Vzz_1e21_V_per_m2": 2.37, "asymmetry": 0.0, "Vzz_axis": "along c", "isotope": "63Cu", "quadrupole_coupling_size_MHz": 12.6, "highest_NQR_line_MHz": 6.29}, "Sn1": {"Vzz_1e21_V_per_m2": -6.22, "asymmetry": 0.0}, "Sn2": {"Vzz_1e21_V_per_m2": -8.27, "asymmetry": 0.0}, "Sn3": {"Vzz_1e21_V_per_m2": 4.8, "asymmetry": 0.13}}}, "ground_state": {"method": "r²SCAN", "program": "dft", "energy_above_hull_meV_per_atom": 42, "magnetic_order": "none"}, "notes_on_the_results": {"notes": ["By Löwdin's projections, Cu's d orbitals hold 9.75 electrons, and dxy + dx²−y² − (dxz + dyz)/2 − dz² is −0.02, with z along the axis of Vzz. These counts move charge from anions to cations, so they compare only between sites with like neighbours, and to about 0.03 electron. A positive imbalance makes Vzz more positive, but uneven p orbitals, which aren't counted, often outweigh it.", "At Sr, Rh1, Rh2, Sn1, Sn2 and Sn3, a coarser mesh of k-points may change the gradient by up to a quarter, or by 0.04 × 10²¹ V/m² where it is small."]}, "run_times": {"this_property": ["r²SCAN single point with electric field gradients (10 atoms, 1,800 k-points): 35 s on 16 vCPUs (AMD EPYC).", "r²SCAN single point with electric field gradients (10 atoms, 800 k-points): 60 s on 4 vCPUs (AMD EPYC).", "r²SCAN single point (10 atoms, 384 k-points): 51 s on 4 vCPUs (AMD EPYC).", "Together these used 17 vCPU-minutes."]}}